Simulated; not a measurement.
{"formula": "La2MgIr3Sn4", "space_group": "P-4m2", "property": "Mössbauer parameters", "of": {"nucleus": "193Ir"}, "method": {"name": "r²SCAN", "program": "dft", "known_error": "These runs use's own PAW data, which differ from the ground state's."}, "notes": ["Spin–orbit coupling is left out, which can move the gradients at and beside Ir and Sn. In our tests it moved some heavy elements' by next to nothing, and Bi's in Bi₂Se₃ by over half."], "values": {"sites": {"Ir1": {"isomer_shift_mm_per_s": -0.67, "quadrupole_splitting_mm_per_s": -0.73, "Vzz_1e21_V_per_m2": -4.72, "asymmetry": 0, "Vzz_axis": "along c"}, "Ir2": {"isomer_shift_mm_per_s": 0.22, "quadrupole_splitting_mm_per_s": 0.2, "Vzz_1e21_V_per_m2": 1.28, "asymmetry": 0.02, "Vzz_axis": "at right angles to c"}}, "mean_isomer_shift_mm_per_s": -0.08}, "structure": {"cell": {"a": 4.499, "c": 11.241}, "sites": [["La", "2g", 0, 0.5, 0.2607], ["Mg", "1a", 0, 0, 0], ["Ir", "1b", 0.5, 0.5, 0], ["Ir", "2g", 0, 0.5, 0.627], ["Sn", "1c", 0.5, 0.5, 0.5], ["Sn", "1d", 0, 0, 0.5], ["Sn", "2g", 0, 0.5, 0.8589]], "relaxed_in": "r²SCAN", "starting_structure": "a calculated one from the Alexandria database"}, "ground_state": {"method": "r²SCAN", "program": "dft", "energy_above_hull_meV_per_atom": 64, "magnetic_order": "none"}, "notes_on_the_results": {"notes": ["The parameters are for atoms at rest. Velocities are for the γ ray of 73 keV. The splitting has the sign of eQVzz, for the ground level's tabulated quadrupole moment Q of +751 mb (Stone, IAEA, INDC(NDS)-0833, 2021). A site's number counts its element's sites in the structure's order.", "By Löwdin's projections in the DFT code, Ir1's d orbitals hold 8.28 electrons, and dxy + dx²−y² − (dxz + dyz)/2 − dz² is +0.05, with z along the axis of Vzz; Ir2's d orbitals hold 8.24 electrons, and dxy + dx²−y² − (dxz + dyz)/2 − dz² is +0.01, with z along the axis of Vzz. These counts move charge from anions to cations, so they compare only between sites with like neighbours, and to about 0.03 electron. A positive imbalance makes Vzz more positive, but uneven p orbitals, which aren't counted, often outweigh it.", "The isomer shift is against Ir metal, from the density at the nucleus by a straight line that is fitted to the measured shifts of 7 sites. So few sites make the known error itself unsure, and five of them are complex ions, which we calculated in salts of our own choice."]}, "run_times": {"this_property": ["r²SCAN single point with electric field gradients (10 atoms, 1,620 k-points): 2.8 min on 4 vCPUs (Intel Xeon).", "r²SCAN single point with electric field gradients on a coarser k-mesh as a check (10 atoms, 784 k-points): 91 s on 4 vCPUs (Intel Xeon).", "r²SCAN single point (10 atoms, 384 k-points): 78 s on 4 vCPUs (Intel Xeon).", "Together these used 23 vCPU-minutes."]}}